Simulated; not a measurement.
{"property": "adsorption energy", "adsorbate": "B2H6", "adsorbate_name": "diborane", "adsorbate_formula": "H6B2", "surface": "Mo(110), with half a layer of O in threefold hollows (2×1)", "series": ["Adsorption of B2H6 on metals with adsorbed O, changing the metal, with its usual cover of O", "Adsorption of B2H6 on the metals, nitrides and oxides that meet in selective deposition, changing the surface"], "definition": "The energy of the slab with one adsorbate, less those of the relaxed clean slab and the free adsorbate, so that a negative one means binding. It has no zero-point, thermal or spin–orbit term.", "method": "Plane-wave PAW DFT, with a dipole correction and Gaussian smearing of 0.2 eV, extrapolated to none. r²SCAN+rVV10 relaxed the slabs at a cutoff of 570 eV with a Γ-centred 3×3 mesh. rev-vdW-DF2, vdW-DF2 and RPBE each relaxed the lowest structure and its references again, with no search of its own (so a looser form may be lower in it) and with the slab scaled to its own lattice, at 510 eV (570 for vdW-DF2). The free adsorbate is in a box, at Γ with 0.01 eV of smearing. The DFT code's cutoffs are the middle of a smooth edge, and its single points have its search for lower electronic states. The slab's runs have no spin.", "slab": "The slab was cut from the bulk crystal, with 4 atomic layers. The lowest 2 are held at the bulk's places. Its cell has 64 Mo and 8 O, and one adsorbate on one side, which is 0.89 per nm².", "search": "The learned potential PET-MAD with D3 and another learned potential proposed poses from 240 starts and 48 further moves. DFT took a few steps in 13 trials, and went on to relax 6. The search was for the whole molecule, and didn't look for its reactions, whose products may lie much lower. Starts were put in contact, so a barrier may lie between the gas and a structure here.", "known_errors": "This sort of face wasn't checked against measurements. On others r²SCAN+rVV10 mostly bound small adsorbates too strongly, with mean errors of 23% for atoms, radicals and CO on bare metals, 31% for other molecules there and 41% on bare conducting compounds. Against the RPA on its own structures, on Cu, Ru, Mo and TiN, r²SCAN+rVV10 bound molecules more strongly by 0.42 eV on average (44%, in 38 cases), and atoms and radicals by 0.45 eV (12%, in 17). rev-vdW-DF2 did so by 21% and 13%. In 70 random cases, two searches that were at least as thorough as this one differed by over 0.05 eV in five (by up to 1.2 eV, or about 50%), and in a sixth only one of them found a minimum with the molecule whole. So a lower structure is missed in a few per cent or more. In 25 cases, 1.3 to 2 times the area moved the energy by 0.02 eV on average (1%), and 0.19 at most. On ten metallic faces two more held layers moved CO's and O's energies by 0.06 eV on average (2%), and by 0.13 at most.", "notes": ["The pattern of O is borrowed from W(110)."], "adsorption_energy_eV": {"r²SCAN+rVV10": -0.46, "rev-vdW-DF2": -0.39, "vdW-DF2": -0.31, "RPBE": -0.03}, "agreement": "The 4 functionals agree on the sign. They span 0.43 eV, or 93% of r²SCAN+rVV10's value.", "lower_product_from_another_start": {"about": "So in r²SCAN+rVV10 the whole adsorbate is at best metastable. The barrier to this wasn't calculated and may be high, and other products may lie lower.", "binding": "It is split into B2H5 (bonded to the surface's Mo and O) and H (bonded to the surface's Mo). Within the adsorbate 2 B–H bonds opened.", "energy_from_the_same_zero_eV": {"r²SCAN+rVV10": -1.3, "rev-vdW-DF2": -1.16, "vdW-DF2": null, "RPBE": -0.13}, "why_null": {"vdW-DF2": "It didn't keep this form in that functional. It is split into BH2 (bonded to the surface's O), BH3 (bonded to the surface's Mo and O) and H (bonded to the surface's Mo). Within the adsorbate 3 B–H bonds opened."}}, "in_r²SCAN+rVV10": {"geometry": {"about": "A bond here is a distance within 0.4 Å of the sum of two covalent radii, or 0.3 Å with H.", "binding": "1 of its H is bonded to 1 Mo of the surface.", "bonds_to_the_surface": {"adsorbate H (which had bonds to 1 B) to surface Mo (which had 1 O among its neighbours)": {"ang": [2.13], "bond_index_ICOBI": [0.07]}}, "height_of_its_lowest_B_over_the_outermost_O_ang": 1.93, "its_most_changed_bonds_free_and_adsorbed_ang": {"B–H": [[1.188, 1.225], [1.313, 1.325], [1.313, 1.303], [1.313, 1.322]]}, "largest_move_in_the_slab_but_for_H_ang": {"O": 0.07}, "shortest_distance_to_its_periodic_images_ang": 7.65}, "parts_of_the_energy_eV": {"straining_the_slab": 0.05, "straining_the_adsorbate": 0.04, "joining_the_two_in_those_shapes": -0.55}, "rVV10's_term_within_the_whole_eV": -0.27, "bader_charges_e": {"net_on_the_adsorbate's_atoms": 0.03, "at_its_closest_bonds_before_and_after": {"adsorbate H (which had bonds to 1 B)": [-0.61, -0.63], "surface Mo (which had 1 O among its neighbours)": [0.37, 0.42]}}, "dipole_of_the_free_adsorbate_debye": 0.0, "work_function_clean_and_covered_eV": [5.17, 4.73], "d_band_centre_of_the_clean_site_from_the_fermi_level_eV": {"Mo": -0.37}, "structure": {"about": "In Å, from the slab's nearest atom, with z along the outward normal.", "cell_ang": [[10.891, 0.0, 0.0], [-3.63, 10.268, 0.0], [0.0, 0.0, 29.0]], "adsorbate": ["B 0.21 -1.80 3.59", "H 0.03 -2.72 2.85", "H 0.89 -0.85 2.97", "H 0.71 -1.95 4.66", "B -0.25 -0.22 3.06", "H -0.14 0.78 3.68", "H -0.91 -1.13 3.74", "H -0.81 -0.16 1.97"], "nearest_atoms_of_the_slab": ["Mo 0.00 0.00 0.00", "O 2.35 -1.71 1.13", "O 1.49 0.88 1.14", "Mo -2.60 -0.09 -0.01", "O -3.10 -1.72 1.12", "Mo 0.92 -2.55 -0.06", "O -2.20 -4.28 1.12", "Mo -1.68 -2.66 -0.01", "Mo -0.89 2.60 -0.07", "O -4.02 0.85 1.12", "Mo 2.87 -0.09 0.00", "O 0.52 3.42 1.12", "Mo -0.76 -5.23 0.01"]}}, "as_the_other_functionals_relaxed_it": {"rev-vdW-DF2": {"lattice_longer_by_percent": 0.1, "bond_from_its_H_to_Mo_ang": 2.13}, "vdW-DF2": {"lattice_longer_by_percent": 2.7, "binding": "No atom of it is within bonding distance of the surface, and it has no ordinary hydrogen bond.", "distance_from_its_H_to_Mo_ang": 3.14}, "RPBE": {"lattice_longer_by_percent": 1.0, "binding": "No atom of it is within bonding distance of the surface, and it has no ordinary hydrogen bond.", "distance_from_its_H_to_O_ang": 3.04}}, "orbital_levels_from_the_vacuum_eV": {"about": "An empty level within 1.2 eV of the vacuum is left out.", "r²SCAN+rVV10": {"free_adsorbate": {"highest_filled": -8.14, "lowest_empty": -1.6}}}, "runs_below": "They are those on the slab with its adsorbate, and any that ran out of memory. The references' had like inputs, and are left out with their warnings. The first steps were stopped after six on purpose, which the DFT code can call a failure.", "run_times": ["relaxations with a learned potential, and not DFT (80 atoms): 9 s on one shared H100.", "search for poses with the learned potential PET-MAD-S 1.6.0 and D3 (80 atoms): 677 s on 16 vCPUs (Intel Xeon).", "r²SCAN+rVV10 first steps from several poses in the DFT code, 4 runs (80 atoms): 1,230 to 2,481 s each on 8 vCPUs (AMD EPYC, Intel Xeon).", "r²SCAN+rVV10 relaxation, 5 runs (80 atoms): 179 to 2,427 s each on 8 vCPUs (AMD EPYC, Intel Xeon).", "run in the DFT code that needed more memory, 4 runs: 249 to 551 s each on 8 vCPUs (AMD EPYC, Intel Xeon).", "r²SCAN+rVV10 single point (80 atoms): 1,058 s on 16 vCPUs (Intel Xeon).", "r²SCAN+rVV10 single point, 2 runs (80 atoms): 341 to 525 s each on 8 vCPUs (AMD EPYC).", "rev-vdW-DF2 relaxation, 2 runs (80 atoms): 467 to 655 s each on 8 vCPUs (AMD EPYC).", "rev-vdW-DF2 single point, 2 runs (80 atoms): 66 to 205 s each on 16 vCPUs (AMD EPYC, Intel Xeon).", "vdW-DF2 relaxation, 2 runs (80 atoms): 322 to 629 s each on 16 vCPUs (AMD EPYC, Intel Xeon).", "vdW-DF2 single point, 2 runs (80 atoms): 108 to 113 s each on 16 vCPUs (Intel Xeon).", "RPBE relaxation, 2 runs (80 atoms): 714 to 1,229 s each on 8 vCPUs (AMD EPYC, Intel Xeon).", "RPBE single point, 2 runs (80 atoms): 48 to 81 s each on 16 vCPUs (AMD EPYC, Intel Xeon)."]}